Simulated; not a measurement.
{"material": "amorphous SiO₂/largely crystalline HfO₂ with an oxide layer of 75% Ta and 25% Ga", "family": "dipole layers between amorphous silica and largely crystalline hafnia", "design": {"dopant": "Ga", "codopant": "Ta", "share": 75}, "added_cations_1e14_per_cm2": {"Ga": 1.81, "Ta": 5.44}, "method": "Learned potentials made this structure. NEP89 quenched the two films, and PET-MAD relaxed them, and then, with every mass set to 25 u, melted the middle of the stack at 5000 K, held it at 3200 K for 4.5 ps, cooled it to 1400 K in 9 ps and then to 100 K, and relaxed it. r²SCAN at 500 eV (PAW, Γ point, dipole correction) then relaxed it for up to 12 steps, towards 0.12 eV/Å. Atoms tagged 0 stayed where the potentials put them, and those tagged 2 moved as one body. The undoped stacks' and crystalline oxides' values were calculated beforehand in the DFT code, with the same PAW files. A threshold shift is the vacuum step of a blank, which is the same stack with a layer of HfO₂, less this stack's.", "check_against_measurements": "This method missed its check: for six elements, differences between mean shifts were 0.32 V off, where 0.25 was allowed and predicting no change gives 0.44. That supports a large change's direction, and not its size. The other quantities are unchecked. No measured shift was compared for Ga.", "limits": "There is no silicon channel, gate metal or fixed charge, and the layer was put at the interface by hand. The potentials have no explicit long-range electrostatics. PET-MAD's energies favour large dipoles more than r²SCAN's do, so it probably exaggerates differences between layers. The slab's free faces can set its gap. The melt's height is fixed by an assumed volume for each oxide, which the added thickness mostly repeats.", "note": "This is one small glass. Its step scatters from glass to glass by 0.6 to 1.2 V, depending on the layer, so only the mean of many is a prediction. A state's shares are as the DFT code divides it among the atoms, and another division would give other shares.", "zero_of_the_shifts": "The blank only adds HfO₂ to HfO₂, which should shift nothing, yet its vacuum step lies 0.26 ± 0.05 V from that of the stack with no layer, for an unknown cause. So the zero of these shifts is unsure by about that much, and those from the blank were mostly more negative than the measured ones. This layer's mean shift is negative from the blank and positive from the stack with no layer, so the calculation doesn't show which way it moves a threshold.", "threshold_shift_of_all_cells_V": {"mean": -0.124, "standard_error": 0.075, "cells": 127, "mean_from_the_stack_with_no_layer": 0.145}, "r2SCAN": {"vacuum_step_hafnia_less_silica_eV": -1.765, "slab_gap_eV": 3.929, "highest_filled_state_shares": {"O": 0.94, "Si": 0.01, "Hf": 0.04, "Ta": 0.0, "Ga": 0.01}, "lowest_empty_state_shares": {"O": 0.43, "Si": 0.0, "Hf": 0.51, "Ta": 0.05, "Ga": 0.0}, "threshold_shift_V": -0.141, "largest_force_left_eV_per_angstrom": 0.089, "dopants": {"Ga": {"effective_coordination_number": 3.91, "oxygen_bond_angstrom": 1.826, "share_of_its_oxygens_on_Si": 0.38, "share_of_its_oxygens_on_Hf": 0.5}, "Ta": {"effective_coordination_number": 4.35, "oxygen_bond_angstrom": 1.888, "share_of_its_oxygens_on_Si": 0.21, "share_of_its_oxygens_on_Hf": 0.58}}, "Si_O_Si_bridges": 41, "oxygens_on_one_Si": 14, "O_O_bonds": 0}, "structure_from_the_learned_potentials": {"cell_angstrom": [10.5, 10.5, 30.0], "elements": "O O O O O Si O Si O O O O Si O Si O Si O Si O O O O Si O Si Si Si O Si O O O Si O Si Si O Si Si O O Si O O Si O Si O O O O O O O Si Si O O O O Si O O O O O O Si O O Si O Hf O O O O Hf Hf O O Hf O O Hf O O Hf O Hf O O O O O Hf O Hf O O O O O O O Hf O O O Hf Hf Hf O O Hf O Hf Hf O O O Hf Hf Hf O O O O O O Hf Hf Hf O O Hf O O O O O O Hf O O Ta O Ta Ta O O O O O Ta O Ga O O O Ta Ga O O O O O O Ta", "tags": "00010111010101100110000000010110111000000010110111001100010111111011110112222121121122112121222212112222122121122112121222111122211211121111121211111111111111111111111111", "positions_angstrom": [[1.98, 3.914, 8.158], [7.871, 2.614, 8.276], [5.545, 5.747, 6.78], [5.198, 8.041, 10.629], [4.013, 0.08, 6.2], [2.81, 2.123, 11.586], [3.336, 5.146, 10.63], [1.896, 4.926, 11.372], [9.98, 6.447, 5.398], [6.739, 0.59, 12.018], [4.756, 4.007, 8.547], [6.781, 8.807, 13.408], [0.583, 4.335, 8.887], [7.262, 9.567, 9.953], [3.98, 8.599, 11.556], [0.914, 9.46, 9.137], [7.845, 2.907, 6.661], [1.85, 3.392, 11.902], [2.159, 10.342, 9.716], [8.814, 4.104, 6.139], [8.344, 1.584, 5.825], [6.611, 7.559, 8.457], [1.002, 4.284, 5.744], [5.262, 9.753, 6.816], [1.362, 9.98, 6.623], [8.335, 0.04, 6.347], [10.143, 5.045, 6.238], [0.182, 1.797, 16.916], [5.351, 8.254, 6.192], [6.185, 4.341, 14.373], [9.739, 8.658, 17.893], [2.798, 0.661, 8.451], [7.731, 6.124, 12.034], [7.91, 0.066, 11.044], [3.222, 1.516, 13.037], [9.176, 7.733, 6.036], [5.084, 4.227, 6.978], [10.095, 8.07, 7.333], [2.203, 3.553, 6.57], [0.196, 9.522, 7.688], [6.27, 3.27, 6.41], [4.989, 9.603, 8.403], [5.938, 10.16, 13.1], [9.394, 0.018, 7.603], [8.701, 1.257, 10.335], [4.518, 4.121, 10.145], [2.123, 1.965, 6.265], [2.3, 6.855, 13.621], [9.029, 9.912, 12.063], [5.882, 4.686, 10.763], [6.756, 10.362, 6.687], [8.835, 9.25, 5.419], [9.957, 3.148, 16.358], [4.521, 9.83, 12.429], [10.26, 2.956, 9.06], [2.582, 0.539, 6.852], [6.294, 7.138, 6.909], [2.935, 9.165, 10.481], [7.734, 7.048, 6.228], [3.375, 7.572, 12.621], [8.313, 3.821, 10.692], [7.246, 4.636, 11.623], [6.155, 5.962, 14.378], [1.494, 5.89, 12.581], [1.927, 1.029, 10.786], [10.331, 5.324, 7.841], [4.096, 2.652, 10.742], [0.761, 5.136, 10.249], [8.76, 2.689, 9.621], [2.059, 2.831, 15.133], [3.7, 4.014, 6.161], [5.994, 8.718, 9.394], [7.344, 2.55, 18.593], [1.844, 7.349, 23.074], [5.342, 0.666, 24.602], [0.094, 0.979, 22.776], [5.341, 3.473, 24.54], [7.311, 10.393, 16.882], [8.845, 2.099, 23.07], [3.97, 1.138, 20.25], [3.15, 10.478, 15.707], [1.842, 0.666, 24.597], [0.368, 5.177, 20.697], [7.712, 7.27, 15.97], [5.346, 8.726, 24.548], [5.345, 7.35, 23.079], [8.012, 5.175, 17.675], [0.534, 3.59, 19.518], [3.595, 10.015, 24.174], [1.585, 7.302, 20.919], [0.096, 10.017, 24.172], [3.002, 5.972, 14.749], [3.594, 0.98, 22.782], [8.845, 5.914, 24.599], [5.34, 5.912, 24.602], [7.098, 8.758, 22.597], [0.181, 7.907, 16.072], [0.094, 6.232, 22.78], [6.767, 1.366, 15.739], [2.522, 5.101, 19.966], [1.843, 5.913, 24.595], [3.594, 6.233, 22.779], [1.84, 3.473, 24.535], [7.094, 6.234, 22.787], [1.722, 8.607, 17.077], [3.588, 3.503, 22.585], [0.092, 4.762, 24.164], [8.85, 4.654, 20.751], [0.094, 8.753, 22.594], [8.965, 1.964, 20.944], [0.189, 1.489, 20.012], [3.59, 4.763, 24.166], [5.343, 2.098, 23.073], [6.848, 7.658, 18.745], [2.074, 1.865, 20.797], [7.095, 10.016, 24.178], [5.285, 10.119, 20.453], [1.843, 2.098, 23.066], [8.016, 5.987, 19.537], [1.847, 8.724, 24.543], [8.843, 3.474, 24.538], [0.089, 3.504, 22.581], [7.684, 7.074, 13.789], [7.285, 3.082, 20.482], [10.191, 8.461, 19.932], [6.395, 4.754, 19.689], [7.092, 3.507, 22.587], [7.094, 0.984, 22.788], [8.846, 8.725, 24.552], [5.337, 2.188, 16.807], [3.474, 0.138, 18.568], [7.092, 4.764, 24.171], [6.718, 8.876, 20.534], [3.476, 6.899, 20.286], [8.565, 7.507, 20.924], [8.849, 0.667, 24.599], [6.044, 3.746, 17.714], [0.708, 10.109, 20.009], [10.153, 6.392, 19.34], [4.98, 8.563, 16.438], [1.508, 2.05, 17.847], [3.603, 8.756, 22.592], [8.415, 9.793, 19.828], [8.845, 7.352, 23.08], [1.3, 7.856, 14.395], [9.742, 1.165, 18.115], [6.189, 7.253, 16.983], [4.742, 3.711, 14.599], [3.4, 9.317, 17.294], [2.194, 1.091, 14.556], [4.086, 2.861, 19.009], [3.687, 7.837, 18.653], [10.484, 6.005, 16.552], [9.366, 8.766, 14.706], [6.902, 3.813, 13.01], [9.104, 4.827, 16.115], [7.14, 3.728, 15.671], [8.628, 10.152, 18.018], [5.355, 5.624, 17.131], [8.956, 5.491, 14.419], [5.674, 0.523, 14.419], [2.42, 3.607, 18.662], [3.181, 4.3, 15.309], [0.435, 0.705, 15.755], [5.347, 7.314, 20.974], [0.854, 0.394, 13.35], [2.784, 4.499, 17.147], [8.476, 1.166, 14.459], [5.531, 2.175, 20.991], [9.599, 10.391, 13.793]]}, "structure_after_r2SCAN": {"cell_angstrom": [10.5, 10.5, 30.0], "elements": "O O O O O Si O Si O O O O Si O Si O Si O Si O O O O Si O Si Si Si O Si O O O Si O Si Si O Si Si O O Si O O Si O Si O O O O O O O Si Si O O O O Si O O O O O O Si O O Si O Hf O O O O Hf Hf O O Hf O O Hf O O Hf O Hf O O O O O Hf O Hf O O O O O O O Hf O O O Hf Hf Hf O O Hf O Hf Hf O O O Hf Hf Hf O O O O O O Hf Hf Hf O O Hf O O O O O O Hf O O Ta O Ta Ta O O O O O Ta O Ga O O O Ta Ga O O O O O O Ta", "tags": "00010111010101100110000000010110111000000010110111001100010111111011110112222121121122112121222212112222122121122112121222111122211211121111121211111111111111111111111111", "positions_angstrom": [[1.98, 3.914, 8.158], [7.871, 2.614, 8.276], [5.545, 5.747, 6.78], [5.298, 8.174, 10.654], [4.013, 0.08, 6.2], [2.772, 2.118, 11.538], [3.329, 5.123, 10.628], [1.893, 4.921, 11.381], [9.98, 6.447, 5.398], [6.768, 0.424, 11.992], [4.756, 4.007, 8.547], [7.057, 8.775, 13.492], [0.583, 4.335, 8.887], [7.345, 9.62, 9.807], [4.062, 8.637, 11.592], [0.914, 9.46, 9.137], [7.845, 2.907, 6.661], [1.87, 3.399, 11.954], [2.141, 10.379, 9.724], [8.814, 4.104, 6.139], [8.344, 1.584, 5.825], [6.611, 7.559, 8.457], [1.002, 4.284, 5.744], [5.262, 9.753, 6.816], [1.362, 9.98, 6.623], [8.335, 0.04, 6.347], [10.143, 5.045, 6.238], [0.616, 1.802, 16.925], [5.351, 8.254, 6.192], [6.5, 4.248, 14.381], [10.113, 8.7, 17.859], [2.798, 0.661, 8.451], [7.782, 6.116, 12.008], [7.956, 0.036, 10.978], [3.285, 1.424, 12.912], [9.176, 7.733, 6.036], [5.084, 4.227, 6.978], [10.095, 8.07, 7.333], [2.203, 3.553, 6.57], [0.196, 9.522, 7.688], [6.27, 3.27, 6.41], [4.989, 9.603, 8.403], [6.098, 10.047, 13.192], [9.394, 0.018, 7.603], [8.683, 1.325, 10.393], [4.51, 4.101, 10.142], [2.123, 1.965, 6.265], [2.509, 6.739, 13.546], [9.133, 9.806, 11.879], [5.86, 4.617, 10.845], [6.756, 10.362, 6.687], [8.835, 9.25, 5.419], [10.385, 3.135, 16.323], [4.617, 9.634, 12.725], [10.26, 2.956, 9.06], [2.582, 0.539, 6.852], [6.294, 7.138, 6.909], [3.02, 9.351, 10.596], [7.734, 7.048, 6.228], [3.46, 7.435, 12.435], [8.345, 3.907, 10.595], [7.295, 4.632, 11.592], [6.415, 5.86, 14.39], [1.486, 5.911, 12.577], [1.802, 1.1, 10.732], [10.331, 5.324, 7.841], [4.048, 2.622, 10.67], [0.756, 5.116, 10.261], [8.765, 2.712, 9.603], [2.379, 2.682, 15.127], [3.7, 4.014, 6.161], [6.042, 8.763, 9.358], [7.809, 2.543, 18.597], [2.371, 7.342, 23.065], [5.869, 0.659, 24.592], [0.621, 0.973, 22.766], [5.868, 3.466, 24.53], [7.697, 10.352, 16.888], [9.372, 2.092, 23.06], [4.49, 1.168, 20.2], [3.458, 10.39, 15.666], [2.369, 0.66, 24.587], [0.867, 5.242, 20.676], [7.948, 7.211, 15.975], [5.873, 8.719, 24.538], [5.872, 7.343, 23.069], [8.479, 5.128, 17.652], [1.05, 3.625, 19.554], [4.122, 10.008, 24.164], [2.102, 7.302, 20.909], [0.623, 10.01, 24.162], [3.308, 5.719, 14.466], [4.121, 0.974, 22.772], [9.372, 5.907, 24.59], [5.866, 5.906, 24.592], [7.625, 8.751, 22.587], [0.553, 7.934, 16.08], [0.621, 6.226, 22.77], [7.122, 1.31, 15.725], [3.033, 5.152, 19.9], [2.37, 5.906, 24.585], [4.121, 6.226, 22.77], [2.367, 3.466, 24.525], [7.62, 6.227, 22.777], [2.111, 8.524, 17.195], [4.114, 3.496, 22.575], [0.618, 4.755, 24.154], [9.368, 4.69, 20.722], [0.621, 8.746, 22.584], [9.485, 1.98, 20.934], [0.701, 1.511, 19.987], [4.117, 4.756, 24.156], [5.87, 2.092, 23.063], [7.331, 7.678, 18.768], [2.602, 1.851, 20.772], [7.622, 10.009, 24.168], [5.779, 10.135, 20.436], [2.37, 2.091, 23.056], [8.51, 5.996, 19.49], [2.374, 8.717, 24.534], [9.37, 3.468, 24.528], [0.616, 3.497, 22.571], [7.911, 6.989, 13.79], [7.806, 3.1, 20.474], [10.654, 8.489, 19.866], [6.908, 4.763, 19.693], [7.619, 3.5, 22.577], [7.621, 0.977, 22.778], [9.373, 8.718, 24.542], [5.784, 2.13, 16.876], [3.936, 0.145, 18.535], [7.619, 4.757, 24.161], [7.21, 8.89, 20.537], [3.998, 6.923, 20.276], [9.084, 7.508, 20.909], [9.376, 0.66, 24.589], [6.478, 3.721, 17.734], [1.186, 10.121, 19.967], [10.66, 6.423, 19.282], [5.313, 8.563, 16.361], [1.926, 2.064, 17.886], [4.13, 8.75, 22.582], [8.892, 9.816, 19.839], [9.372, 7.346, 23.07], [1.74, 7.794, 14.494], [10.163, 1.204, 18.136], [6.501, 7.296, 17.065], [5.105, 3.544, 14.679], [3.777, 9.313, 17.272], [2.419, 0.944, 14.53], [4.576, 2.921, 18.982], [4.265, 7.855, 18.642], [10.819, 6.028, 16.462], [9.691, 8.624, 14.62], [7.142, 3.751, 12.974], [9.482, 4.789, 16.049], [7.524, 3.677, 15.645], [9.028, 10.219, 18.03], [5.762, 5.623, 17.226], [9.238, 5.459, 14.363], [5.94, 0.486, 14.478], [2.887, 3.637, 18.638], [3.503, 4.146, 15.247], [0.821, 0.638, 15.836], [5.866, 7.314, 20.975], [1.014, 0.192, 13.372], [3.143, 4.471, 17.068], [8.782, 1.044, 14.398], [6.047, 2.191, 20.975], [9.742, 10.208, 13.614]]}, "run_times": ["melt and quench of 2 cells with the learned potential PET-MAD, 64 runs (170 atoms): 2,412 to 5,219 s each on 4 vCPUs (AMD EPYC, Intel Xeon).", "r²SCAN relaxation, 128 runs (170 atoms): 120 to 754 s each on 16 vCPUs (AMD EPYC, Intel Xeon).", "HSE06 single point, 4 runs (170 atoms): 473 to 785 s each on 16 vCPUs (AMD EPYC, Intel Xeon)."]}